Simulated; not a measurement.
{"formula": "Li2CaGeO4", "space_group": "I-42m", "property": "point defect", "of": {"defect": "La on Ca's site"}, "method": {"name": "DD-RSH-CAM supercell at one k-point, with the atoms held where r²SCAN left them after a search in PBEsol, and corrected for its size", "program": "VASP 6.6.1, with our DFT code for the band gap and the permittivities, and pydefect 0.10.1 for the correction", "known_error": "Seventeen donors' levels were 0.19 eV from measured ones on average, but the six deeper than 0.1 eV were 0.4 off and the worst 1.7."}, "notes": ["Charges from +1 to −1 were calculated, in a supercell of 64 atoms whose images lie 9.8 Å apart. There, at one mean-value k-point, away from Γ, VASP relaxed eleven defect structures with PBEsol, and then, with r²SCAN, the best at each charge that the defect held. A relaxation stops, often at its first step in the second functional, once it is predicted to gain under 4 meV more in the first or 8 meV in the second, and that gain is counted. One that runs out of steps may have up to 50 meV left. The size correction (after Kumagai and Oba) uses a static permittivity of 8.2 to 12.1 by axis.", "VASP then ran DD-RSH-CAM on three of the defect's structures and on the perfect cell, with the atoms held. Those are the states that were stable in r²SCAN or might become so, with any other spin that lay lowest in PBEsol but that neither of the two could hold, and the hybrid hasn't tested any other charge. The valence-band top is the perfect cell's highest level, moved by r²SCAN's step from its k-point to the true top, and the gap of 8.2 eV is DD-RSH-CAM's by our DFT code. DD-RSH-CAM's share of exact exchange falls from 100% at short range to 32% at long range, which is the inverse of the crystal's electronic permittivity, and is half way between at 0.3 Å.", "This La has its usual valence at a charge of +1, so at −1 the last electrons may be trapped on the host's atoms beside it. Only the nearest neighbours are listed, so longer bonds may be left out.", "In our tests on nine oxides of Zn, Cd or main-group metals, DD-RSH-CAM's gap was always wider than the measured one, by 0.7 eV on average. So this gap may be too wide, and levels may lie nearer one edge or both than is given.", "The remaining notes are on the crystal's structure and ground state.", "The gap in r²SCAN is typically 20 to 30% too narrow, by our tests."], "caution": "Some of these results are doubtful; see the notes after them.", "structure": {"cell": {"a": 5.124, "c": 6.583}, "sites": [["Li", "4d", 0, 0.5, 0.25], ["Ca", "2a", 0, 0, 0], ["Ge", "2b", 0, 0, 0.5], ["O", "8i", 0.2019, 0.2019, 0.3508]], "relaxed_in": "r²SCAN", "starting_structure": "a measured one from the Crystallography Open Database"}, "values": {"host_band_gap_eV": 8.19, "stable_charges": [1, -1], "transition_levels": [{"charges": "+1/-1", "above_valence_band_eV": 6.84, "below_conduction_band_eV": 1.35}]}, "ground_state": {"method": "r²SCAN", "program": "our DFT code", "energy_above_hull_meV_per_atom": 0, "magnetic_order": "none"}, "notes_on_the_results": {"notes": ["As the Fermi level rises through the gap, the defect's charge goes from +1 to −1. (+1/−1) lies 6.84 eV above the valence-band top and 1.35 eV below the conduction-band bottom. It takes more than one electron at once (negative U), and there the charge 0 lies 1.06 eV higher.", "Counting from the valence-band top, the study from r²SCAN's energies, in HSE06's gap of 6.2 eV, has (+1/−1) at 5.20 eV. That puts (+1/−1) 0.97 eV below HSE06's conduction-band bottom.", "At a charge of +1, it has 8 O at 2.42 to 2.68 Å, where Ca had 8 O at 2.37 to 2.73 Å. At a charge of −1, it has 8 O at 2.37 to 2.79 Å, where Ca had 8 O at 2.37 to 2.73 Å, and one O atom has moved 1.1 Å towards the defect's site.", "At a charge of −1, DD-RSH-CAM leaves a force of 1.9 eV/Å, net of any in the perfect cell, on an atom, so that state might gain up to some tenths of an eV by relaxing.", "Where La has a partly filled d or f shell, its levels are less sure, since its structures and spins come from semilocal functionals, and a hybrid too can misplace such a shell. At a charge of −1 the extra electrons spread widely from each of the search's usual starting structures that settled in PBEsol, whose conduction band lies too low. So four distorted starting structures were relaxed again at a k-point where that band lies 0.84 eV higher. The lowest structure that kept those electrons localised was relaxed in r²SCAN at the usual k-point, and kept them there too."]}, "run_times": {"this_property": ["Our DFT code, r²SCAN DFPT permittivity and Born charges with their ground state (8 atoms, 5×5×5 k-mesh, further k-points of its own for the field's response): 6 s on 4 vCPUs (AMD EPYC 9R45).", "Our DFT code, RPA@r²SCAN dielectric matrix at one q-point with its ground state (8 atoms, 2×2×2 k-mesh, 776 empty bands, 150 eV screening cutoff): 6 s on 4 vCPUs (AMD EPYC).", "Our DFT code, DD-RSH-CAM single point (8 atoms, 75 k-points): 8 s on 16 vCPUs (AMD EPYC).", "Our DFT code, DD-RSH-CAM's screened stand-in single point with band energies (8 atoms, 75 k-points, bands at 3 k-points): 21 s on 16 vCPUs (AMD EPYC).", "Our DFT code, r²SCAN single point (8 atoms, 5×5×5 k-mesh): 5 s on 4 vCPUs (AMD EPYC).", "Our DFT code, HSE06 single point with band energies (8 atoms, 75 k-points, bands at 3 k-points): 18 s on 16 vCPUs (AMD EPYC).", "Our DFT code, r²SCAN single point with band energies (8 atoms, 6×6×6 k-mesh, bands at 4 k-points): 7 s on 4 vCPUs (AMD EPYC).", "Our DFT code, r²SCAN DFPT Γ-point phonons, permittivity and Born charges with their ground state (8 atoms, 5×5×5 k-mesh, further k-points of its own for the field's response): 22 s on 4 vCPUs (AMD EPYC).", "pydefect, finite-size charge corrections, 20 runs: 2 to 3 s each on 4 vCPUs, summing to 47 s.", "Its runs, timed or not, include those on the perfect crystal, and the semilocal search for the defect's structures."]}}